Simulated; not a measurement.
{"formula": "ZrPt4Zn3", "space_group": "Pmma", "property": "plasma frequency and Fermi velocity", "method": {"name": "r²SCAN", "program": "The DFT code and BoltzTraP2 26.3.1", "known_error": "In our tests on 28 metals, its plasma frequencies missed the measured ones by 13% in the median and were mostly too high, most of all in the magnets Fe and FeSn, at 1.7 and 2.6 times the measured."}, "notes": ["BoltzTraP2 interpolated the bands from 392 irreducible k-points. The sums over the Fermi surface are at 300 K, without spin–orbit coupling. The plasma frequency is Drude's, unscreened. All electrons are taken to have one mean free path λ, which isn't calculated. Correlations that make electrons heavier are left out."], "values": {"plasma_frequency_eV": 4.26, "rms_fermi_velocity_1e5_m_per_s": 6.96, "resistivity_times_mean_free_path_1e-16_ohm_m2": 19.8, "lowest_plasma_frequency_eV": 3.82, "highest_plasma_frequency_eV": 4.47, "resistivity_times_mean_free_path_along_best_axis_1e-16_ohm_m2": 17.7, "resistivity_times_mean_free_path_along_worst_axis_1e-16_ohm_m2": 24.8}, "structure": {"cell": {"a": 9.122, "b": 5.746, "c": 4.676}, "sites": [["Zr", "2a", 0, 0, 0], ["Pt", "4h", 0, 0.259, 0.5], ["Pt", "4k", 0.25, 0.2612, 0.0968], ["Zn", "2b", 0, 0.5, 0], ["Zn", "2e", 0.25, 0, 0.5771], ["Zn", "2f", 0.25, 0.5, 0.5968]], "relaxed_in": "r²SCAN", "starting_structure": "a calculated one from the Alexandria database"}, "ground_state": {"method": "r²SCAN", "program": "dft", "energy_above_hull_meV_per_atom": 27, "magnetic_order": "none"}, "notes_on_the_results": {"notes": ["The plasma frequency is 4.47 eV along c, 4.44 along a and 3.82 along b, with a root mean square of 4.26. On their own k-mesh, these sums have 0.22 states per eV and atom at the Fermi level.", "The resistivity times λ is 17.7 × 10⁻¹⁶ Ω m² along c, 18.4 along a and 24.8 along b, with a harmonic mean of 19.8."]}, "run_times": {"this_property": ["r²SCAN single point with band energies, 5 runs (16 atoms, 180 k-points): from 14 s (bands at 69 k-points) to 52 s (bands at 320 k-points) on 16 vCPUs, summing to 2.2 min.", "BoltzTraP2, band interpolation and Boltzmann transport, 3 runs (16 atoms, 6 bands): from 8 s (69 irreducible k-points) to 9 s (392 irreducible k-points) on 4 vCPUs (AMD EPYC), summing to 26 s.", "Together these used 36 vCPU-minutes."]}}